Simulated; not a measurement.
{"formula": "Co(OH)2", "space_group": "C2/m", "property": "altermagnetism and spin splitting", "method": {"name": "r²SCAN+U+rVV10 (U = 2.3 eV on Co)", "program": "dft", "known_error": "Its classing of a given order agreed with a second analysis for all 137 antiferromagnets in our tests, so it is as sure as the calculated order and structure."}, "notes": ["In the calculated order, spins are parallel out to 3.17 Å, and opposed in all of the Co–Co pairs at 4.53 Å and in 2/5 at 5.49 Å. The real crystal's pattern can be another.", "The remaining notes are on the crystal's structure and ground state.", "In our tests on oxides, the gap in r²SCAN with a U missed measured ones by 0.5 eV on average, and was about as often too wide as too narrow.", "r²SCAN+U+rVV10 can choose the wrong magnetic order, or give one to a crystal that really has none.", "With a U, an order of the d orbitals can distort a crystal far more than it really does."], "values": {"is_altermagnet": false, "largest_spin_moment_within_a_sphere_μB": 2.64}, "structure": {"cell": {"a": 5.503, "b": 3.165, "c": 4.53, "beta": 91.09}, "sites": [["Co", "2a", 0, 0, 0], ["O", "4i", 0.3349, 0, 0.7691], ["H", "4i", 0.3355, 0, 0.5563]], "relaxed_in": "r²SCAN+U+rVV10 (U = 2.3 eV on Co)", "starting_structure": "a calculated one from the Materials Project"}, "ground_state": {"method": "r²SCAN+U+rVV10", "program": "dft", "energy_above_hull_meV_per_atom": 0, "magnetic_order": "antiferromagnetic"}, "notes_on_the_results": {"notes": ["It isn't an altermagnet, since a translation takes one spin's atoms to the other's, which makes the two spins' bands the same at every k-point. None of the orders that were searched is one.", "The remaining notes are on the crystal's structure and ground state.", "The crystal's relaxation began in space group P-3m1 with 5 atoms in the primitive cell, and didn't keep that symmetry."]}}